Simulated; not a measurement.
{"material": "amorphous SiO₂/largely crystalline HfO₂ with an oxide layer of 75% Tl and 25% Ti", "family": "dipole layers between amorphous silica and largely crystalline hafnia", "design": {"dopant": "Tl", "codopant": "Ti", "share": 25}, "added_cations_1e14_per_cm2": {"Ti": 1.81, "Tl": 5.44}, "method": "Learned potentials made this structure. NEP89 quenched the two films, and PET-MAD relaxed them, and then, with every mass set to 25 u, melted the middle of the stack at 5000 K, held it at 3200 K for 4.5 ps, cooled it to 1400 K in 9 ps and then to 100 K, and relaxed it. r²SCAN at 500 eV (PAW, Γ point, dipole correction) then relaxed it for up to 12 steps, towards 0.12 eV/Å. Atoms tagged 0 stayed where the potentials put them, and those tagged 2 moved as one body. The undoped stacks' and crystalline oxides' values were calculated beforehand in the DFT code, with the same PAW files. A threshold shift is the vacuum step of a blank, which is the same stack with a layer of HfO₂, less this stack's.", "check_against_measurements": "This method missed its check: for six elements, differences between mean shifts were 0.32 V off, where 0.25 was allowed and predicting no change gives 0.44. That supports a large change's direction, and not its size. The other quantities are unchecked. Measured with Ti alone, in other stacks: about +0.25 V for 1 nm of its oxide (Maeng et al., Applied Physics Letters 96, 082905, 2010). No measured shift was compared for Tl.", "limits": "There is no silicon channel, gate metal or fixed charge, and the layer was put at the interface by hand. The potentials have no explicit long-range electrostatics. PET-MAD's energies favour large dipoles more than r²SCAN's do, so it probably exaggerates differences between layers. The slab's free faces can set its gap. The melt's height is fixed by an assumed volume for each oxide, which the added thickness mostly repeats.", "note": "This is one small glass. Its step scatters from glass to glass by 0.6 to 1.2 V, depending on the layer, so only the mean of many is a prediction. A state's shares are as the DFT code divides it among the atoms, and another division would give other shares.", "zero_of_the_shifts": "The blank only adds HfO₂ to HfO₂, which should shift nothing, yet its vacuum step lies 0.26 ± 0.05 V from that of the stack with no layer, for an unknown cause. So the zero of these shifts is unsure by about that much, and those from the blank were mostly more negative than the measured ones.", "threshold_shift_of_all_cells_V": {"mean": -0.962, "standard_error": 0.072, "cells": 125, "mean_from_the_stack_with_no_layer": -0.69}, "r2SCAN": {"vacuum_step_hafnia_less_silica_eV": -0.681, "slab_gap_eV": 2.843, "highest_filled_state_shares": {"O": 0.52, "Si": 0.0, "Hf": 0.03, "Tl": 0.44, "Ti": 0.01}, "lowest_empty_state_shares": {"O": 0.24, "Si": 0.01, "Hf": 0.01, "Tl": 0.05, "Ti": 0.69}, "threshold_shift_V": -0.235, "largest_force_left_eV_per_angstrom": 0.109, "dopants": {"Ti": {"effective_coordination_number": 4.33, "oxygen_bond_angstrom": 1.847, "share_of_its_oxygens_on_Si": 0.5, "share_of_its_oxygens_on_Hf": 0.38}, "Tl": {"effective_coordination_number": 2.97, "oxygen_bond_angstrom": 2.552, "share_of_its_oxygens_on_Si": 0.08, "share_of_its_oxygens_on_Hf": 0.92}}, "Si_O_Si_bridges": 46, "oxygens_on_one_Si": 4, "O_O_bonds": 0}, "structure_from_the_learned_potentials": {"cell_angstrom": [10.5, 10.5, 30.0], "elements": "O O O O O O O O O O Si O O Si O Si O Si Si Si O O Si O Si Si O O O O O O O O O Si Si Si Si O O O O Si Si Si Si O O O O O O Si O Si Si Si O Si Si O O O Si O O O O O O O O O Hf O O Hf O O O O Hf Hf O Hf Hf O O O O O O O Hf Hf Hf O O O Hf O O O O Hf O O O O O Hf Hf O O O O Hf O O O Hf Hf O O Hf Hf O O O Hf O Hf O O Hf Hf O Hf O Hf O O O O O O Tl Tl Tl Ti O O Tl Ti O O Tl Tl", "tags": "111111010110011001101100110001111110100000001100101011010100010101000000212212122222111121121111122112211112221212222211212122112222211111212211111111111111111", "positions_angstrom": [[1.664, 5.764, 12.66], [3.7, 5.869, 10.749], [10.15, 10.113, 11.346], [1.622, 0.475, 10.012], [10.033, 4.954, 11.298], [10.403, 3.874, 13.632], [4.453, 9.65, 7.179], [9.754, 1.058, 13.607], [8.537, 1.467, 6.73], [8.525, 7.071, 11.118], [3.282, 5.659, 12.322], [7.376, 3.233, 5.417], [0.946, 4.693, 7.419], [4.148, 2.672, 12.651], [5.739, 0.183, 11.056], [6.876, 3.673, 9.341], [5.668, 2.308, 6.942], [6.443, 1.015, 12.283], [1.825, 1.976, 10.613], [7.638, 4.477, 6.458], [7.543, 4.694, 10.403], [6.988, 2.113, 9.755], [7.037, 1.801, 6.202], [3.736, 7.984, 9.238], [0.325, 2.294, 13.356], [0.129, 10.337, 9.843], [4.227, 7.091, 6.831], [0.634, 2.072, 7.01], [2.06, 8.692, 7.312], [8.739, 9.021, 13.104], [4.19, 6.686, 13.198], [4.065, 2.006, 14.137], [7.994, 0.909, 11.853], [0.728, 2.265, 11.787], [9.615, 6.467, 13.394], [10.15, 5.696, 7.443], [8.45, 7.451, 12.708], [1.544, 3.213, 7.748], [5.978, 0.838, 9.589], [6.539, 0.26, 5.825], [0.088, 8.867, 9.145], [5.784, 6.479, 8.808], [7.687, 3.846, 7.956], [4.573, 2.698, 8.068], [5.428, 7.692, 12.782], [4.711, 6.935, 9.979], [0.469, 8.68, 7.563], [9.09, 5.178, 6.318], [5.548, 7.639, 11.159], [5.279, 3.87, 8.983], [2.642, 1.875, 17.093], [10.352, 9.984, 6.787], [3.231, 2.098, 11.426], [9.138, 0.0, 12.516], [9.738, 0.863, 8.917], [0.096, 5.27, 12.773], [5.798, 6.813, 7.2], [8.878, 5.642, 10.396], [4.536, 1.378, 9.024], [9.944, 0.983, 7.317], [3.575, 8.362, 7.649], [6.938, 7.163, 13.268], [6.461, 5.6, 6.371], [1.409, 1.901, 14.46], [6.073, 9.755, 7.042], [5.72, 2.489, 12.247], [9.519, 5.755, 8.936], [6.605, 8.215, 6.89], [3.15, 3.108, 7.407], [6.627, 10.364, 8.458], [1.504, 2.949, 9.336], [10.481, 7.232, 7.045], [4.634, 1.312, 22.765], [4.768, 7.232, 19.406], [1.131, 8.033, 24.155], [1.129, 9.287, 22.572], [5.857, 8.591, 15.737], [6.38, 5.449, 23.055], [3.51, 10.181, 15.513], [1.134, 6.562, 22.767], [6.38, 4.074, 24.525], [8.127, 9.289, 22.572], [9.881, 5.45, 23.055], [4.633, 2.782, 24.157], [4.253, 4.807, 18.878], [1.113, 3.886, 20.507], [4.982, 8.119, 17.477], [1.214, 5.034, 18.851], [8.13, 6.565, 22.765], [8.176, 0.367, 18.944], [2.696, 2.648, 20.253], [1.134, 4.036, 22.575], [0.949, 7.621, 19.226], [6.219, 0.02, 20.826], [2.824, 6.43, 19.339], [1.231, 9.259, 20.419], [2.936, 1.048, 19.001], [2.883, 1.634, 24.583], [2.88, 4.075, 24.533], [1.229, 10.487, 18.823], [8.246, 3.774, 20.461], [9.876, 1.635, 24.582], [2.883, 6.886, 24.583], [6.37, 5.094, 20.86], [4.276, 9.938, 18.674], [6.782, 6.593, 19.497], [6.284, 6.576, 17.494], [6.38, 9.326, 24.53], [8.131, 1.317, 22.756], [4.631, 6.564, 22.764], [2.927, 10.495, 20.893], [9.878, 0.199, 23.056], [4.747, 3.587, 20.271], [6.38, 6.883, 24.582], [9.881, 6.885, 24.581], [4.637, 9.288, 22.57], [4.628, 4.037, 22.574], [2.88, 0.2, 23.055], [9.79, 6.629, 16.971], [9.947, 5.252, 20.935], [1.13, 1.312, 22.772], [4.725, 8.938, 20.556], [4.632, 8.033, 24.155], [9.961, 2.763, 20.082], [2.881, 9.326, 24.524], [8.131, 2.783, 24.151], [6.202, 0.682, 18.668], [6.711, 2.648, 19.969], [8.131, 4.041, 22.569], [6.386, 1.632, 24.58], [8.13, 8.034, 24.156], [9.879, 4.077, 24.526], [6.383, 0.197, 23.054], [2.8, 5.19, 20.985], [6.503, 0.602, 13.85], [9.999, 6.239, 18.86], [8.006, 9.383, 20.401], [5.031, 9.127, 13.339], [1.131, 2.785, 24.159], [4.703, 2.051, 18.873], [2.882, 5.447, 23.06], [9.876, 9.326, 24.527], [9.889, 10.022, 20.949], [2.88, 7.98, 20.713], [6.507, 7.955, 21.013], [3.736, 4.207, 12.831], [6.525, 9.008, 18.643], [7.486, 2.221, 15.484], [7.974, 5.55, 15.905], [8.376, 9.03, 16.783], [5.301, 10.081, 14.956], [8.214, 5.065, 18.911], [8.63, 7.628, 19.55], [1.246, 8.015, 16.116], [2.856, 1.375, 15.416], [3.228, 7.122, 17.348], [6.062, 0.646, 16.61], [10.021, 1.528, 17.898], [4.498, 4.65, 16.548]]}, "structure_after_r2SCAN": {"cell_angstrom": [10.5, 10.5, 30.0], "elements": "O O O O O O O O O O Si O O Si O Si O Si Si Si O O Si O Si Si O O O O O O O O O Si Si Si Si O O O O Si Si Si Si O O O O O O Si O Si Si Si O Si Si O O O Si O O O O O O O O O Hf O O Hf O O O O Hf Hf O Hf Hf O O O O O O O Hf Hf Hf O O O Hf O O O O Hf O O O O O Hf Hf O O O O Hf O O O Hf Hf O O Hf Hf O O O Hf O Hf O O Hf Hf O Hf O Hf O O O O O O Tl Tl Tl Ti O O Tl Ti O O Tl Tl", "tags": "111111010110011001101100110001111110100000001100101011010100010101000000212212122222111121121111122112211112221212222211212122112222211111212211111111111111111", "positions_angstrom": [[1.694, 5.74, 12.64], [3.712, 5.852, 10.736], [10.173, 10.108, 11.344], [1.631, 0.466, 9.986], [10.044, 4.925, 11.294], [10.451, 3.855, 13.621], [4.453, 9.65, 7.179], [9.694, 1.076, 13.56], [8.537, 1.467, 6.73], [8.556, 7.058, 11.102], [3.313, 5.627, 12.311], [7.376, 3.233, 5.417], [0.946, 4.693, 7.419], [4.156, 2.63, 12.644], [5.712, 0.157, 11.033], [6.876, 3.673, 9.341], [5.668, 2.308, 6.942], [6.432, 0.953, 12.272], [1.828, 1.962, 10.601], [7.638, 4.477, 6.458], [7.55, 4.686, 10.403], [6.986, 2.112, 9.74], [7.037, 1.801, 6.202], [3.736, 7.984, 9.238], [0.314, 2.269, 13.314], [0.134, 10.336, 9.839], [4.227, 7.091, 6.831], [0.634, 2.072, 7.01], [2.06, 8.692, 7.312], [8.758, 8.996, 13.081], [4.236, 6.641, 13.184], [4.074, 1.937, 14.115], [7.969, 0.834, 11.786], [0.703, 2.248, 11.744], [9.653, 6.451, 13.371], [10.15, 5.696, 7.443], [8.482, 7.426, 12.689], [1.544, 3.213, 7.748], [5.978, 0.838, 9.589], [6.539, 0.26, 5.825], [0.088, 8.867, 9.145], [5.784, 6.479, 8.808], [7.687, 3.846, 7.956], [4.573, 2.698, 8.068], [5.466, 7.655, 12.761], [4.711, 6.928, 9.976], [0.469, 8.68, 7.563], [9.09, 5.178, 6.318], [5.578, 7.604, 11.14], [5.279, 3.87, 8.983], [2.594, 1.677, 17.019], [10.352, 9.984, 6.787], [3.224, 2.072, 11.423], [9.126, -0.023, 12.485], [9.738, 0.863, 8.917], [0.129, 5.248, 12.759], [5.798, 6.813, 7.2], [8.893, 5.624, 10.399], [4.536, 1.378, 9.024], [9.944, 0.983, 7.317], [3.575, 8.362, 7.649], [6.975, 7.115, 13.243], [6.461, 5.6, 6.371], [1.415, 1.793, 14.361], [6.073, 9.755, 7.042], [5.724, 2.437, 12.23], [9.519, 5.755, 8.936], [6.605, 8.215, 6.89], [3.15, 3.108, 7.407], [6.627, 10.364, 8.458], [1.504, 2.949, 9.336], [10.481, 7.232, 7.045], [4.624, 0.936, 22.595], [4.757, 6.906, 19.226], [1.122, 7.657, 23.984], [1.119, 8.911, 22.401], [5.85, 8.431, 15.622], [6.37, 5.072, 22.884], [3.52, 10.053, 15.422], [1.124, 6.185, 22.597], [6.37, 3.698, 24.354], [8.118, 8.913, 22.402], [9.871, 5.074, 22.884], [4.623, 2.405, 23.986], [4.241, 4.478, 18.678], [1.093, 3.553, 20.336], [4.974, 7.841, 17.32], [1.21, 4.699, 18.684], [8.121, 6.188, 22.594], [8.199, 0.04, 18.801], [2.652, 2.297, 20.105], [1.124, 3.659, 22.404], [0.922, 7.276, 19.073], [6.213, -0.336, 20.665], [2.808, 6.102, 19.16], [1.216, 8.908, 20.246], [2.93, 0.708, 18.864], [2.873, 1.258, 24.412], [2.871, 3.698, 24.363], [1.238, 10.128, 18.637], [8.236, 3.432, 20.284], [9.866, 1.259, 24.412], [2.873, 6.509, 24.412], [6.35, 4.736, 20.68], [4.281, 9.616, 18.521], [6.76, 6.238, 19.304], [6.263, 6.283, 17.3], [6.371, 8.949, 24.36], [8.122, 0.941, 22.586], [4.621, 6.187, 22.593], [2.916, 10.142, 20.725], [9.869, -0.177, 22.885], [4.683, 3.294, 20.109], [6.37, 6.506, 24.411], [9.871, 6.509, 24.41], [4.627, 8.912, 22.399], [4.618, 3.66, 22.403], [2.871, -0.177, 22.884], [9.824, 6.284, 16.788], [9.925, 4.896, 20.758], [1.12, 0.936, 22.601], [4.707, 8.59, 20.392], [4.623, 7.657, 23.984], [9.951, 2.422, 19.91], [2.872, 8.95, 24.353], [8.121, 2.407, 23.98], [6.222, 0.412, 18.598], [6.723, 2.29, 19.78], [8.121, 3.665, 22.398], [6.376, 1.256, 24.409], [8.12, 7.657, 23.985], [9.87, 3.7, 24.356], [6.374, -0.18, 22.884], [2.83, 4.82, 20.798], [6.539, 0.539, 13.829], [9.983, 5.894, 18.67], [8.007, 9.015, 20.226], [5.075, 9.103, 13.262], [1.121, 2.408, 23.988], [4.678, 1.731, 18.764], [2.872, 5.07, 22.889], [9.866, 8.95, 24.357], [9.885, 9.655, 20.775], [2.868, 7.628, 20.541], [6.495, 7.6, 20.818], [3.754, 4.169, 12.813], [6.542, 8.7, 18.464], [7.572, 2.077, 15.463], [7.958, 5.359, 15.69], [8.346, 8.801, 16.614], [5.327, 9.993, 14.938], [8.199, 4.715, 18.724], [8.61, 7.274, 19.354], [1.228, 7.808, 16.015], [2.838, 1.233, 15.345], [3.21, 6.841, 17.182], [6.086, 0.445, 16.521], [10.027, 1.204, 17.754], [4.415, 4.485, 16.327]]}, "run_times": ["melt and quench of 2 cells with the learned potential PET-MAD, 64 runs (159 atoms): 1,997 to 5,311 s each on 4 vCPUs (AMD EPYC, Intel Xeon).", "r²SCAN relaxation, 125 runs (159 atoms): 112 to 1,273 s each on 16 vCPUs (AMD EPYC, Intel Xeon).", "HSE06 single point, 4 runs (159 atoms): 459 to 720 s each on 16 vCPUs (AMD EPYC)."]}